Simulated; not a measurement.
{"formula": "Sr2GdTaO6", "space_group": "C2/m", "property": "Mössbauer parameters", "of": {"nucleus": "155Gd"}, "method": {"name": "r²SCAN", "program": "dft", "known_error": "In our tests its isomer shifts missed 17 measured ones by 0.02 mm/s on average, of a range of 0.7."}, "notes": ["The parameters are for atoms at rest. Velocities are for the γ ray of 86.5 keV. The coupling is eQVzz, for the ground level's tabulated quadrupole moment Q of +1270 mb (Stone, IAEA, INDC(NDS)-0833, 2021).", "The isomer shift is against a source in SmPd₃, from the density at the nucleus by a straight line that is fitted to the measured shifts of 17 sites. Thirteen of those sites are in closely related silicides, and none is in an oxide. In our tests on three metals, Vzz was 0.4 to 1.6 times the measured one.", "Spin–orbit coupling is left out, which can move the gradients at and beside Gd and Ta. In our tests it moved some heavy elements' by next to nothing, and Bi's in Bi₂Se₃ by over half.", "The gradients are those of the magnetic state, whose order, uneven filling of the orbitals or slight distortion can give a site a gradient or an asymmetry that the structure's symmetry forbids.", "The remaining notes are on the crystal's structure and ground state.", "In a wide-gap oxide of Ti, V, Nb, Ta, Mo or W, the gap in r²SCAN is typically 0 to 15% below the measured edge of absorption, by our tests.", "r²SCAN can choose the wrong magnetic order, or give one to a crystal that really has none."], "caution": "The crystal's structure or ground state is in some doubt; see the notes after the results.", "values": {"sites": {"Gd": {"isomer_shift_mm_per_s": 0.44, "quadrupole_coupling_mm_per_s": -3.24, "Vzz_1e21_V_per_m2": -7.36, "asymmetry": 0.25, "Vzz_axis": "at 46° to its shortest bond (to O)"}}}, "structure": {"cell": {"a": 10.093, "b": 5.884, "c": 5.915, "beta": 124.88}, "sites": [["Sr", "4i", 0.2475, 0, 0.7325], ["Gd", "2a", 0, 0, 0], ["Ta", "2d", 0, 0.5, 0.5], ["O", "4i", 0.2693, 0, 0.1754], ["O", "8j", 0.0529, 0.2631, 0.3221]], "relaxed_in": "r²SCAN", "starting_structure": "a calculated one from the Open Quantum Materials Database"}, "ground_state": {"method": "r²SCAN", "program": "dft", "energy_above_hull_meV_per_atom": 10, "magnetic_order": "ferromagnetic", "kind_of_order_is_decided_in_this_method": false}, "notes_on_the_results": {"notes": ["No hyperfine field is given, since in our tests at Eu and Gd its contact part was 3 to 8 times the whole measured field.", "The remaining notes are on the crystal's structure and ground state.", "The crystal lies 10 meV per atom above another structure of this formula, one from the Materials Project in space group P2_1/c.", "The magnetic order is undecided, since the lowest states are too close to rank with confidence.", "The gap depends on the order: in r²SCAN and on the same k-points, another state, with opposed spins and no net moment, has a gap that is 0.18 eV wider."]}, "run_times": {"this_property": ["r²SCAN single point with electric field gradients (10 atoms, 384 k-points, spin-polarised): 34 s on 16 vCPUs (Intel Xeon)."]}}